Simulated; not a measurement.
{"formula": "BaIr2Si2", "space_group": "P2_1/c", "property": "surface energy and work function", "of": {"face": "(1 1 0)", "termination": "Ba, with BaSi at 0.17 Å beneath it as cut"}, "method": {"name": "r²SCAN on a slab", "program": "dft", "known_error": "In our r²SCAN tests, work functions were 0.2 eV too low on average and up to 0.7 (37 faces of 16 crystals), and five elements' mean surface energies within 21% of measurement; compounds' are untested."}, "notes": ["The surface stress is rough: in our test on one face of a metal, it went from 0.8 to 1.9 N/m with the mesh and the thickness.", "The cut breaks 15.0 Ba–Si (3.36 to 3.70 Å), 10.0 Ba–Ir (3.50 to 3.68 Å), 5.0 Ir–Si (2.33 to 2.37 Å), 1.2 Ba–Ba (4.04 Å), 1.2 Ir–Ir (2.93 Å) and 1.2 Si–Si (2.57 Å) bonds per nm², for the two new faces together.", "The slab is bare and stoichiometric. A learned potential (PET-OMat) chose its cut and starting positions, from which r²SCAN relaxed it. A reconstruction may have been missed, and no other thickness was tried.", "The values leave out spin–orbit coupling."], "values": {"surface_energy_J_per_m2": 1.1, "work_function_eV": 2.63, "tensile_surface_stress_averaged_over_directions_N_per_m": 0.2, "outer_atoms_move_out_from_slab_middle_A": {"Ba": 0.04}}, "structure": {"cell": {"a": 7.922, "b": 6.726, "c": 7.725, "beta": 91.83}, "sites": [["Ba", "4e", 0.2345, 0.1175, 0.497], ["Ir", "4e", 0.1377, 0.6671, 0.6705], ["Ir", "4e", 0.3788, 0.6046, 0.3858], ["Si", "4e", 0.0736, 0.5801, 0.3718], ["Si", "4e", 0.4366, 0.6489, 0.6864]], "relaxed_in": "r²SCAN", "starting_structure": "a calculated one from the Materials Project", "slab": {"atoms": 40, "thickness_A": 10.3, "surface_cell": {"a": 7.73, "b": 10.39, "gamma": 91.4}}}, "ground_state": {"method": "r²SCAN", "program": "dft", "energy_above_hull_meV_per_atom": 0, "magnetic_order": "none"}, "run_times": {"this_property": ["The learned potential PET-OMat, first guess at the structure, which DFT may not use (20 atoms): 8 s on 4 vCPUs (AMD EPYC).", "The learned potential PET-OMat, screening and relaxations of candidate slabs, 3 runs (at most 112 atoms): from 64 s (1 face) to 7.3 min (15 faces) on 16 vCPUs (AMD EPYC), summing to 11 min.", "r²SCAN relaxation in a fixed cell, 3 runs (40 atoms, cell with vacuum, 6 steps): from 50 s to 73 s (both of those: 30 k-points) on 16 vCPUs (AMD EPYC), summing to 3.0 min.", "r²SCAN single point, 6 runs: from 37 s (20 atoms, 567 k-points) to 80 s (40 atoms, 63 k-points, cell with vacuum) on 16 vCPUs (AMD EPYC), summing to 5.3 min.", "Together these used 5.1 vCPU-hours.", "These runs were for 3 cuts of its faces together."]}}